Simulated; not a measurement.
{"series": "The ions of MMe2(dmae), in the gas", "what_changes": "the central atom, M", "about": "These values are gathered from the members' own records, and the series may have further members that aren't given here. A pair of members is compared in the methods that have both. The methods disagree on it if two put it in opposite orders, each by more than any stated margin, and it's otherwise too close to tell if one is within that margin. Signs are counted likewise. A percentage is null where the mean size is within the margin. Agreement between methods doesn't show that they're right.", "quantities": [{"quantity": "the vertical ionisation energy, in eV", "methods_and_checks": ["Single points in PySCF, in a triple-zeta basis with diffuse functions (quadruple zeta for CCSD(T)), on ωB97X-D3(BJ) structures, with a shared spin–orbit shift and, unless the value is vertical, zero-point energy. A member may never have been made. The check that follows covers only the members that are marked as within it. On 58 measured vertical ionisation energies of main-group molecules (all closed-shell, and mostly halides, hydrides and organics), ωB97M-V is off by a mean of 0.14 eV (1.3%), which passes the limit of 3% that was set beforehand, as do its trends."], "members": [{"member": "BMe2(dmae)", "ωB97M-V": 8.56, "PBE0-D3(BJ)": 8.3, "r²SCAN-D4": 8.12, "B2GP-PLYP-D3(BJ)": 8.68, "CCSD(T)": 8.74}, {"member": "AlMe2(dmae)", "ωB97M-V": 8.65, "PBE0-D3(BJ)": 8.26, "r²SCAN-D4": 8.02, "B2GP-PLYP-D3(BJ)": 8.56, "CCSD(T)": 8.82}, {"member": "GaMe2(dmae)", "ωB97M-V": 8.39, "PBE0-D3(BJ)": 8.03, "r²SCAN-D4": 7.81, "B2GP-PLYP-D3(BJ)": 8.52}, {"member": "InMe2(dmae)", "ωB97M-V": 8.25, "PBE0-D3(BJ)": 7.89, "r²SCAN-D4": 7.67, "B2GP-PLYP-D3(BJ)": 8.34}], "agreement": {"margin": 0.05, "all methods": {"on_each_member's_sign": {"agree": 4, "disagree": 0}, "on_each_pair's_order": {"agree": 4, "disagree": 1, "too_close_to_tell": 1}}, "PBE0-D3(BJ) against ωB97M-V": {"on_each_member's_sign": {"agree": 4, "disagree": 0}, "on_each_pair's_order": {"agree": 5, "disagree": 0, "too_close_to_tell": 1}, "mean_difference": -0.343, "mean_absolute_difference_as_percent_of_the_mean_size": 4.0, "mean_absolute_difference_in_changes_between_members_as_percent_of_their_mean_size": 28.5}, "r²SCAN-D4 against ωB97M-V": {"on_each_member's_sign": {"agree": 4, "disagree": 0}, "on_each_pair's_order": {"agree": 5, "disagree": 1}, "mean_difference": -0.558, "mean_absolute_difference_as_percent_of_the_mean_size": 6.6, "mean_absolute_difference_in_changes_between_members_as_percent_of_their_mean_size": 41.6}, "B2GP-PLYP-D3(BJ) against ωB97M-V": {"on_each_member's_sign": {"agree": 4, "disagree": 0}, "on_each_pair's_order": {"agree": 4, "disagree": 1, "too_close_to_tell": 1}, "mean_difference": 0.0625, "mean_absolute_difference_as_percent_of_the_mean_size": 1.3, "mean_absolute_difference_in_changes_between_members_as_percent_of_their_mean_size": 50.4}, "CCSD(T) against ωB97M-V": {"on_each_member's_sign": {"agree": 2, "disagree": 0}, "on_each_pair's_order": {"agree": 1, "disagree": 0}, "mean_difference": 0.175, "mean_absolute_difference_as_percent_of_the_mean_size": 2.0, "mean_absolute_difference_in_changes_between_members_as_percent_of_their_mean_size": 11.1}}}, {"quantity": "the adiabatic ionisation energy, in eV", "methods_and_checks": ["Single points in PySCF, in a triple-zeta basis with diffuse functions (quadruple zeta for CCSD(T)), on ωB97X-D3(BJ) structures, with a shared spin–orbit shift and, unless the value is vertical, zero-point energy. A member may never have been made. Each ion has the lowest form that any start reached. Other isomers weren't searched for, and may lie lower. The check that follows covers only the members that are marked as within it. On 34 measured adiabatic ionisation energies of main-group molecules (mostly small hydrides, halides and alkyls, and none of Ga, In, Sn or Zn), ωB97M-V is off by a mean of 0.16 eV (1.6%), which passes the limit of 3% that was set beforehand, as do its trends."], "members": [{"member": "BMe2(dmae)", "note": "BMe2(dmae)⁺ has 1 stretched or broken B–C bond (3.08 Å). Without the long bond, its pieces are C5H13BNO (Hirshfeld charge +0.92) and CH3 (Hirshfeld charge +0.08). So this value isn't comparable with an intact ion's.", "ωB97M-V": 7.66, "PBE0-D3(BJ)": 7.58, "r²SCAN-D4": 7.47, "B2GP-PLYP-D3(BJ)": 7.55, "CCSD(T)": 7.71}, {"member": "AlMe2(dmae)", "ωB97M-V": 8.02, "PBE0-D3(BJ)": 7.84, "r²SCAN-D4": 7.73, "B2GP-PLYP-D3(BJ)": 7.94, "CCSD(T)": 8.07}, {"member": "GaMe2(dmae)", "ωB97M-V": 7.98, "PBE0-D3(BJ)": 7.79, "r²SCAN-D4": 7.64, "B2GP-PLYP-D3(BJ)": 7.88}, {"member": "InMe2(dmae)", "ωB97M-V": 7.79, "PBE0-D3(BJ)": 7.62, "r²SCAN-D4": 7.57, "B2GP-PLYP-D3(BJ)": 7.84}], "agreement": {"margin": 0.05, "all methods": {"on_each_member's_sign": {"agree": 4, "disagree": 0}, "on_each_pair's_order": {"agree": 3, "disagree": 0, "too_close_to_tell": 3}}, "PBE0-D3(BJ) against ωB97M-V": {"on_each_member's_sign": {"agree": 4, "disagree": 0}, "on_each_pair's_order": {"agree": 4, "disagree": 0, "too_close_to_tell": 2}, "mean_difference": -0.155, "mean_absolute_difference_as_percent_of_the_mean_size": 2.0, "mean_absolute_difference_in_changes_between_members_as_percent_of_their_mean_size": 26.8}, "r²SCAN-D4 against ωB97M-V": {"on_each_member's_sign": {"agree": 4, "disagree": 0}, "on_each_pair's_order": {"agree": 5, "disagree": 0, "too_close_to_tell": 1}, "mean_difference": -0.26, "mean_absolute_difference_as_percent_of_the_mean_size": 3.3, "mean_absolute_difference_in_changes_between_members_as_percent_of_their_mean_size": 40.9}, "B2GP-PLYP-D3(BJ) against ωB97M-V": {"on_each_member's_sign": {"agree": 4, "disagree": 0}, "on_each_pair's_order": {"agree": 4, "disagree": 0, "too_close_to_tell": 2}, "mean_difference": -0.06, "mean_absolute_difference_as_percent_of_the_mean_size": 1.1, "mean_absolute_difference_in_changes_between_members_as_percent_of_their_mean_size": 39.4}, "CCSD(T) against ωB97M-V": {"on_each_member's_sign": {"agree": 2, "disagree": 0}, "on_each_pair's_order": {"agree": 1, "disagree": 0}, "mean_difference": 0.05, "mean_absolute_difference_as_percent_of_the_mean_size": 0.6, "mean_absolute_difference_in_changes_between_members_as_percent_of_their_mean_size": 0.0}}}, {"quantity": "the peak of the total cross section for ionisation by electrons, in Å²", "methods_and_checks": ["The binary-encounter-Bethe (BEB) model, on PySCF's Hartree–Fock orbitals with its threshold moved to DFT's ionisation energy, or on G₀W₀'s levels from ωB97X-D3(BJ). Both have core potentials beyond Ne. On 13 measured peak cross sections of main-group molecules (etchants, CO2 and halides of Si, Ga, Ge and Sn), BEB on Hartree–Fock's levels is off by a mean of 1.54 Å² (20.6%), and it misses the limits that were set beforehand (20% in values, 50% in their differences, and 85% of those with the right sign). On those 13, BEB on G₀W₀'s levels is off by 22.7%, and misses the limits too. On 7 more (alcohols, oxides of nitrogen and C2H2), which are too few to judge, the two are off by 12.5% and 20.6%, or 16.1% and 19.5% with a rough value for SiMe4."], "members": [{"member": "BMe2(dmae)", "BEB on Hartree–Fock's levels": 21.4, "BEB on G₀W₀'s levels": 24.2}, {"member": "AlMe2(dmae)", "BEB on Hartree–Fock's levels": 22.2, "BEB on G₀W₀'s levels": 25.0}, {"member": "GaMe2(dmae)", "BEB on Hartree–Fock's levels": 22.3, "BEB on G₀W₀'s levels": 25.0}, {"member": "InMe2(dmae)", "BEB on Hartree–Fock's levels": 23.5, "BEB on G₀W₀'s levels": 26.9}], "agreement": {"BEB on G₀W₀'s levels against BEB on Hartree–Fock's levels": {"on_each_member's_sign": {"agree": 4, "disagree": 0}, "on_each_pair's_order": {"agree": 5, "disagree": 0, "too_close_to_tell": 1}, "mean_difference": 2.92, "mean_absolute_difference_as_percent_of_the_mean_size": 13.1, "mean_absolute_difference_in_changes_between_members_as_percent_of_their_mean_size": 32.8}}}, {"quantity": "the mean static electronic polarisability, in Å³", "methods_and_checks": ["ωB97M-V without its VV10 term, in PySCF, with all electrons in x2c-TZVPPall and diffuse functions. The polarisability is the electronic part alone, from the dipole in small static fields. The check that follows covers only the members that are marked as within it. On 16 measured polarisabilities (of hydrides, halides, three metallocenes and OsO4), ωB97M-V is off by a mean of 0.31 Å³ (3.6%), which passes the limit of 6% that was set beforehand, as do its trends."], "members": [{"member": "BMe2(dmae)", "ωB97M-V": 14.8}, {"member": "AlMe2(dmae)", "ωB97M-V": 16.2}, {"member": "GaMe2(dmae)", "ωB97M-V": 16.9}, {"member": "InMe2(dmae)", "ωB97M-V": 18.2}]}]}